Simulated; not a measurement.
{"formula": "Eu3Ga5", "space_group": "Cmcm", "property": "electric field gradients and quadrupole couplings", "method": {"name": "r²SCAN", "program": "dft", "known_error": "In our tests on 74 crystals, none a known magnet or with a U, 83 quadrupole couplings lay typically 10% from the measured ones, but small ones can be far off, and in four salts with nearly degenerate d orbitals Fe's Mössbauer splittings were mostly 1.6 to 3 times too large."}, "notes": ["The gradients are for atoms at rest. Vzz is the tensor's principal value of largest size. A coupling is the size of eQVzz/h, for the isotope's tabulated quadrupole moment Q (Stone, IAEA, INDC(NDS)-0833, 2021). A site's number counts its element's sites in the structure's order.", "Spin–orbit coupling is left out, which can move the gradients at and beside Eu. In our tests it moved some heavy elements' by next to nothing, and Bi's in Bi₂Se₃ by over half.", "We haven't compared a gradient at Eu with measurement, so the known error doesn't cover it.", "The gradients are those of the magnetic state, whose order, uneven filling of the orbitals or slight distortion can give a site a gradient or an asymmetry that the structure's symmetry forbids. Where it makes a site's atoms differ, the largest is given. An NQR line leaves out the hyperfine field of that order, which would split it.", "The remaining notes are on the crystal's structure and ground state.", "A measured crystal that otherwise matches it is reported with a distortion to a lower symmetry, which the calculated one lacks.", "r²SCAN puts Eu's filled 4f levels too high, which narrows the gap of a compound of divalent Eu or closes it, and its volume can be 5% too small.", "r²SCAN can choose the wrong magnetic order in a metal."], "caution": "Some of these results are doubtful; see the notes after them.", "values": {"sites": {"Eu1": {"Vzz_1e21_V_per_m2": -1.79, "asymmetry": 0.98, "isotope": "151Eu", "quadrupole_coupling_size_MHz": 39.1, "highest_NQR_line_MHz": 10.4}, "Eu2": {"Vzz_1e21_V_per_m2": 7.76, "asymmetry": 0.37, "isotope": "151Eu", "quadrupole_coupling_size_MHz": 169, "highest_NQR_line_MHz": 49.5}, "Ga1": {"Vzz_1e21_V_per_m2": -3.95, "asymmetry": 0.96, "Vzz_axis": "along a", "isotope": "69Ga", "quadrupole_coupling_size_MHz": 16.3, "highest_NQR_line_MHz": 9.34}, "Ga2": {"Vzz_1e21_V_per_m2": 2.59, "asymmetry": 0.62, "Vzz_axis": "at 71° to its shortest bond (to Ga)", "isotope": "69Ga", "quadrupole_coupling_size_MHz": 10.7, "highest_NQR_line_MHz": 5.68}, "Ga3": {"Vzz_1e21_V_per_m2": -1.68, "asymmetry": 0.66, "Vzz_axis": "at 34° to its shortest bond (to Ga)", "isotope": "69Ga", "quadrupole_coupling_size_MHz": 6.94, "highest_NQR_line_MHz": 3.71}}}, "structure": {"cell": {"a": 4.549, "b": 10.853, "c": 15.083}, "sites": [["Eu", "4c", 0, 0.1217, 0.25], ["Eu", "8f", 0, 0.4085, 0.1096], ["Ga", "4c", 0, 0.8262, 0.25], ["Ga", "8f", 0, 0.1162, 0.0328], ["Ga", "8f", 0, 0.2944, 0.5976]], "relaxed_in": "r²SCAN", "starting_structure": "a measured one from the Crystallography Open Database"}, "ground_state": {"method": "r²SCAN", "program": "dft", "energy_above_hull_meV_per_atom": 0, "magnetic_order": "antiferromagnetic"}, "notes_on_the_results": {"notes": ["By Löwdin's projections, Ga1's p orbital along the axis of Vzz holds 0.84 electrons, and the two across it 0.72 each on average; Ga2's p orbital along the axis of Vzz holds 0.67 electrons, and the two across it 0.73 each on average; Ga3's p orbital along the axis of Vzz holds 0.74 electrons, and the two across it 0.71 each on average. These counts move charge from anions to cations, so they compare only between sites with like neighbours, and to about 0.03 electron. In our tests an imbalance of under 0.2 electron followed the gradient poorly.", "At Eu1 and Eu2, a coarser mesh of k-points may change the gradient by up to a quarter, or by 0.04 × 10²¹ V/m² where it is small.", "Where the asymmetry is near 1, Vzz's sign and axis say little.", "The remaining notes are on the crystal's structure and ground state.", "The crystal's relaxation began in space group Amm2 with 16 atoms in the primitive cell, and ended within 0.03 Å of the higher symmetry of space group Cmcm."]}, "run_times": {"this_property": ["r²SCAN single point with electric field gradients, 2 runs (32 atoms, spin-polarised): 82 s (72 k-points) and 2.2 min (144 k-points) on 16 vCPUs (AMD EPYC).", "r²SCAN single point (32 atoms, 144 k-points, spin-polarised): 3.0 min on 16 vCPUs (AMD EPYC).", "Together these used 1.8 vCPU-hours."]}}